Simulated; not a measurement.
{"formula": "CaEu4F10", "space_group": "Immm", "property": "Mössbauer parameters", "of": {"nucleus": "151Eu"}, "method": {"name": "r²SCAN", "program": "dft", "known_error": "In our tests its isomer shifts missed 26 measured ones by 1.3 mm/s on average, of a range of 14."}, "notes": ["The parameters are for atoms at rest. Velocities are for the γ ray of 21.54 keV. The coupling is eQVzz, for the ground level's tabulated quadrupole moment Q of +903 mb (Stone, IAEA, INDC(NDS)-0833, 2021). A site's number counts its element's sites in the structure's order.", "The isomer shift is against EuF₃, from the density at the nucleus by a straight line that is fitted to the measured shifts of 26 sites. It spreads the shifts of Eu(II) about half as widely again as they are measured. For Eu(III) it has held only in oxides and a fluoride. Beside Cl and Br, r²SCAN left that ion partly divalent, and its shift 4 mm/s too low. We haven't compared this nucleus's calculated couplings with measured ones.", "Spin–orbit coupling is left out, which can move the gradients at and beside Eu. In our tests it moved some heavy elements' by next to nothing, and Bi's in Bi₂Se₃ by over half.", "The gradients are those of the magnetic state, whose order, uneven filling of the orbitals or slight distortion can give a site a gradient or an asymmetry that the structure's symmetry forbids.", "The remaining notes are on the crystal's structure and ground state.", "r²SCAN can make the volume of a compound of divalent Eu 5% too small.", "r²SCAN puts europium's filled 4f states too high, so the real gap may be much wider than r²SCAN's.", "r²SCAN can choose the wrong magnetic order, or give one to a crystal that really has none."], "caution": "The crystal's structure or ground state is in some doubt; see the notes after the results.", "values": {"sites": {"Eu1": {"isomer_shift_mm_per_s": -15.0, "quadrupole_coupling_mm_per_s": -1.84, "Vzz_1e21_V_per_m2": -1.46, "asymmetry": 0.78, "Vzz_axis": "along a"}, "Eu2": {"isomer_shift_mm_per_s": -14.9, "quadrupole_coupling_mm_per_s": -3.57, "Vzz_1e21_V_per_m2": -2.84, "asymmetry": 0.39, "Vzz_axis": "along b"}}, "mean_isomer_shift_mm_per_s": -15.0}, "structure": {"cell": {"a": 4.057, "b": 5.744, "c": 20.247}, "sites": [["Ca", "2a", 0, 0, 0], ["Eu", "4i", 0, 0, 0.1982], ["Eu", "4i", 0, 0, 0.403], ["F", "4h", 0, 0.2665, 0.5], ["F", "8l", 0, 0.2432, 0.0947], ["F", "8l", 0, 0.2476, 0.3009]], "relaxed_in": "r²SCAN", "starting_structure": "a calculated one, made by putting other elements into a structure from the Materials Project or the Crystallography Open Database and relaxing it with the learned potential PET-OMat"}, "ground_state": {"method": "r²SCAN", "program": "dft", "energy_above_hull_meV_per_atom": 9, "magnetic_order": "ferromagnetic", "kind_of_order_is_decided_in_this_method": false}, "notes_on_the_results": {"notes": ["No hyperfine field is given, since in our tests at Eu and Gd its contact part was 3 to 8 times the whole measured field.", "The remaining notes are on the crystal's structure and ground state.", "The magnetic order is undecided, since the lowest states are too close to rank with confidence.", "The gap depends on the order: in r²SCAN and on the same k-points, another state, with opposed spins and no net moment, has a gap that is 0.14 eV wider."]}, "run_times": {"this_property": ["r²SCAN single point with electric field gradients (15 atoms, 160 k-points, spin-polarised): 71 s on 16 vCPUs (Intel Xeon)."]}}